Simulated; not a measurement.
{"formula": "Mo4O4(PO4)5", "space_group": "Cc", "property": "relaxed structure and formation energy", "method": {"name": "r²SCAN+U (U = 2.7 eV on Mo)", "program": "dft", "known_error": "On oxides and halides with a U in our tests, it missed measured formation enthalpies by 0.03 eV per atom and volumes by 1% on average. Its competing phases and elements may have used any of our builds. Put on one zero, their energies agreed within 0.13 meV per atom in nine of ten, but about one magnetic run in fifty ended in another state."}, "notes": ["The hull is built from a list of measured and predicted phases of these elements, in the same method. Most of those were relaxed by a learned potential and then loosely by DFT, which in a few left the potential's cell as it was.", "The energies of the metals with a U, and of O₂, F₂ and Cl₂, each have a shift that is fitted to measured formation enthalpies.", "A label such as Mo1 counts that element's sites, in the structure's order.", "The formation energy is relative to Mo's fitted energy, black P (measured enthalpies usually start from red P or else from white P, which lies higher) and O₂'s fitted energy.", "Our list of phases has no other structure of this formula, so none was compared.", "The relaxed crystal is itself among the listed phases, one from the Materials Project.", "The gap in r²SCAN+U may be too narrow, but a U on Mo or W can also open a gap in a crystal that is really a metal.", "r²SCAN+U can choose the wrong magnetic order, or give one to a crystal that really has none.", "A U can give moments to a compound with one d electron that really has none, as it does the metal SrVO₃, and VO₂, whose ions really pair."], "caution": "Some of these results are doubtful; see the notes after them.", "values": {"formation_energy_eV_per_atom": -2.186, "energy_above_hull_meV_per_atom": 5, "band_gap_eV": 1.25, "gap_is_direct": true, "least_direct_gap_eV": 1.25, "density_g_per_cm3": 3.21, "volume_Å3_per_atom": 14.45, "magnetic_order": "ferromagnetic", "kind_of_order_is_decided_in_this_method": false, "net_moment_μB_per_formula_unit": 1.0, "dimensions_of_bonding": 3, "is_polar": true, "nearest_neighbours_Å": {"P–O": 1.49, "Mo–O": 1.66}, "neighbours": {"Mo1 and Mo4": "6 O (1 at 1.66, 4 at 1.91 to 1.96 and 1 at 2.18 to 2.21 Å) [MoO₆ octahedron, uneven bonds, angles 79 to 100°]", "Mo2": "6 O (1 at 1.66 and 5 at 1.92 to 2.08 Å) [MoO₆ octahedron, uneven bonds, angles 83 to 97°]", "Mo3": "6 O (1 at 1.66 and 5 at 2.01 to 2.12 Å) [MoO₆ octahedron, uneven bonds, angles 82 to 99°]", "P1, P2, P3, P4 and P5": "4 O at 1.49 to 1.58 Å", "O1, O2, O6, O8, O9, O10, O13, O14, O16 and O23": "1 P at 1.49 to 1.54 Å and 1 Mo at 1.98 to 2.21 Å (P–O–Mo 128 to 162°)", "O3, O4, O5, O7, O11, O12, O18, O19, O20 and O21": "1 P at 1.54 to 1.58 Å and 1 Mo at 1.91 to 1.96 Å (P–O–Mo 130 to 162°)", "O15, O17, O22 and O24": "1 Mo at 1.66 Å"}, "lowest_mixture_of_other_formulas": [{"formula": "Mo2O2(PO4)(P2O7)", "space_group": "P2_1/c", "share_of_atoms": 0.545, "formation_energy_eV_per_atom": -2.225, "structure_is_from": "the Materials Project"}, {"formula": "Mo2O3(PO4)2", "space_group": "Pnma", "share_of_atoms": 0.455, "formation_energy_eV_per_atom": -2.151, "structure_is_by_analogy": true}], "energy_above_that_mixture_meV_per_atom": 5}, "structure": {"cell": {"a": 17.475, "b": 8.352, "c": 15.016, "beta": 119.52}, "sites": [["Mo", "4a", 0, 0.1854, 0], ["Mo", "4a", 0.0597, 0.3045, 0.3285], ["Mo", "4a", 0.2611, 0.3054, 0.8045], ["Mo", "4a", 0.3165, 0.1917, 0.1299], ["P", "4a", 0.1456, 0.3251, 0.9171], ["P", "4a", 0.1588, 0.0988, 0.5653], ["P", "4a", 0.1723, 0.3287, 0.2149], ["P", "4a", 0.4054, 0.0081, 0.8544], ["P", "4a", 0.4128, 0.4883, 0.7745], ["O", "4a", -0.002, 0.0955, 0.2936], ["O", "4a", 0.0676, 0.249, 0.9158], ["O", "4a", 0.0786, 0.0061, 0.0462], ["O", "4a", 0.0906, 0.3107, 0.1066], ["O", "4a", 0.128, 0.4941, 0.3906], ["O", "4a", 0.1354, 0.1962, 0.4705], ["O", "4a", 0.1475, 0.2452, 0.2913], ["O", "4a", 0.1704, 0.2394, 0.8456], ["O", "4a", 0.1816, 0.4939, 0.7375], ["O", "4a", 0.1848, 0.196, 0.6598], ["O", "4a", 0.2265, 0.3253, 0.0281], ["O", "4a", 0.2346, 0.0169, 0.0819], ["O", "4a", 0.2515, 0.2501, 0.2206], ["O", "4a", 0.3232, 0.0872, 0.8413], ["O", "4a", 0.3283, 0.3861, 0.9177], ["O", "4a", 0.3392, 0.3683, 0.742], ["O", "4a", 0.3682, 0.1378, 0.0672], ["O", "4a", 0.39, 0.0755, 0.255], ["O", "4a", 0.3891, 0.3817, 0.1922], ["O", "4a", 0.4284, 0.4271, 0.3733], ["O", "4a", 0.4337, 0.1208, 0.4383], ["O", "4a", 0.4447, 0.3645, 0.5596], ["O", "4a", 0.4819, 0.1266, 0.8849], ["O", "4a", 0.4919, 0.1164, 0.7146]], "relaxed_in": "r²SCAN+U (U = 2.7 eV on Mo)", "before_relaxation": {"source": "a calculated one from the Materials Project", "space_group": "Cc", "cell": {"a": 17.201, "b": 8.515, "c": 15.448, "beta": 119.53}, "sites": [["Mo", "4a", 0, 0.1847, 0], ["Mo", "4a", 0.0691, 0.3043, 0.3388], ["Mo", "4a", 0.2611, 0.3037, 0.7993], ["Mo", "4a", 0.3275, 0.1902, 0.1362], ["P", "4a", 0.153, 0.3268, 0.9211], ["P", "4a", 0.1648, 0.0986, 0.5682], ["P", "4a", 0.1738, 0.3286, 0.2148], ["P", "4a", 0.4094, 0.0049, 0.8579], ["P", "4a", 0.4192, 0.4923, 0.7777], ["O", "4a", 0.0074, 0.0934, 0.3058], ["O", "4a", 0.0746, 0.2588, 0.9265], ["O", "4a", 0.0812, 0.0075, 0.0433], ["O", "4a", 0.0858, 0.3047, 0.1132], ["O", "4a", 0.1394, 0.4948, 0.3985], ["O", "4a", 0.1467, 0.1991, 0.4782], ["O", "4a", 0.1581, 0.2478, 0.298], ["O", "4a", 0.1684, 0.2417, 0.8434], ["O", "4a", 0.182, 0.4949, 0.7334], ["O", "4a", 0.1845, 0.1933, 0.6587], ["O", "4a", 0.2411, 0.3167, 0.0262], ["O", "4a", 0.2446, 0.0116, 0.0868], ["O", "4a", 0.2545, 0.255, 0.2154], ["O", "4a", 0.3216, 0.0837, 0.834], ["O", "4a", 0.3337, 0.3771, 0.9145], ["O", "4a", 0.3426, 0.3744, 0.7407], ["O", "4a", 0.3904, 0.1309, 0.0842], ["O", "4a", 0.4002, 0.0819, 0.2637], ["O", "4a", 0.4004, 0.3819, 0.1968], ["O", "4a", 0.4282, 0.421, 0.3714], ["O", "4a", 0.4328, 0.12, 0.4407], ["O", "4a", 0.4361, 0.373, 0.5498], ["O", "4a", 0.488, 0.1212, 0.8923], ["O", "4a", 0.4947, 0.1249, 0.7237]]}}, "notes_on_the_results": {"notes": ["DFT reaches this structure both by itself and after a learned potential has taken the relaxation's first steps. No distortion of lower symmetry was looked for, except any that an order of spins or orbitals brings, so the crystal may be unstable against one.", "Through its 6 O, each Mo shares corners with 5 P. Through its 4 O, each P shares corners with 4 Mo.", "The magnetic order is undecided, since the lowest states are too close to rank with confidence. The spins lie 8.2 Å or more apart and hardly couple, so they would be paramagnetic at all but the lowest temperatures.", "Occupations of the d shells' natural orbitals, out of 1 for each spin, with U = 2.7 eV on Mo: Mo1, 0.42, 0.40 × 2, 0.36, 0.32 in both spins; Mo2, majority 0.42, 0.39 × 2, 0.37, 0.33 and minority 0.42, 0.39, 0.38, 0.36, 0.32; Mo3, majority 0.97, 0.42, 0.37 × 2, 0.31 and minority 0.39, 0.31 × 2, 0.30, 0.15; Mo4, 0.42, 0.40, 0.39, 0.36, 0.32 in both spins.", "The electrons with a U may settle in several states, and this is the lowest that a search found in this cell.", "The band gap is direct, at the zone-boundary point k = (0.5, 0.5, 0). Both edges of the gap belong to the majority spin. The valence bands are as high at the zone-boundary point k = (1, 0, 0), to within 0.01 eV. The conduction bands are as low at a point near k = (0, 0.45, 0), to within 0.01 eV. Here k is in the reciprocal axes of the conventional cell."]}, "run_times": {"relaxation_and_ground_state": ["The learned potential PET-MAD, first guess at the structure, which DFT may not use (66 atoms): 45 s on 4 vCPUs (AMD EPYC).", "r²SCAN+U single point, 6 runs (66 atoms): from 33 s (12 k-points, light settings) to 4.5 min (9 k-points, spin-polarised, light settings) on 4 vCPUs, summing to 10 min.", "r²SCAN+U single point, 9 runs (spin-polarised): from 25 s (66 atoms, 16 k-points, light settings) to 2.0 min (66 atoms, 48 k-points) on 16 vCPUs, summing to 9.8 min.", "r²SCAN+U single point, 6 runs: from 4 s (66 atoms, 12 k-points, spin-polarised, light settings) to 6 s (132 atoms, 8 k-points, spin-polarised, light settings) on one H100 GPU, summing to 30 s.", "r²SCAN+U search for the lowest filling of the orbitals, 3 runs (66 atoms, 3 k-points, spin-polarised, light settings): 83 s to 9.0 min each on 4 vCPUs (Intel Xeon), summing to 16 min.", "r²SCAN+U relaxation, 3 runs (66 atoms): from 62 s (12 k-points, 10 steps) to 3.3 min (48 k-points, 6 steps) on 16 vCPUs, summing to 7.5 min.", "r²SCAN+U relaxation (66 atoms, 12 k-points, spin-polarised, 9 steps): 8 s on one H100 GPU.", "r²SCAN+U single point with band energies, 2 runs (66 atoms, 48 k-points, spin-polarised): 2.6 min (bands at 49 k-points) and 5.6 min (bands at 48 k-points) on 16 vCPUs.", "Together these used 8.6 vCPU-hours and 38 s of an H100."]}}